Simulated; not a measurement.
{"formula": "Sr2Al(CO3)F5", "space_group": "P2_1/c", "property": "infrared spectrum", "method": {"name": "r²SCAN, from the harmonic vibrations at Γ and the Born charges", "program": "dft", "known_error": "In our tests of r²SCAN on 200 measured infrared and Raman lines of 41 crystals, half of the frequencies were within 1.6% and nine in ten within 7%, soft ones worst, but no intensity was compared with a measurement."}, "notes": ["By symmetry, the optical modes are 36Ag + 36Bg, seen in Raman spectra alone; and 35Au + 34Bu, seen in infrared spectra alone.", "Only a few kinds of bond are examined in naming a mode's motion, so it may also stretch others.", "The lines are at their harmonic, transverse frequencies. Stability away from Γ wasn't calculated. Intensities are areas, averaged over directions and for a mole of the formula as it's written. A relative one has the largest as 100, and is null where symmetry forbids the line. Brackets give the direction of the field that is absorbed. Only the main shares of the kinetic energy are given.", "The remaining notes are on the crystal's structure and ground state.", "The gap in r²SCAN is typically 20 to 30% too narrow, by our tests."], "caution": "Some of these results are doubtful; see the notes after them.", "structure": {"cell": {"a": 5.466, "b": 8.672, "c": 13.449, "beta": 105.09}, "sites": [["Sr", "4e", 0.1936, 0.1099, 0.4023], ["Sr", "4e", 0.1949, 0.6394, 0.4112], ["Al", "4e", 0.3016, 0.6286, 0.6685], ["C", "4e", 0.3254, 0.1254, 0.6403], ["O", "4e", 0.0905, 0.1214, 0.589], ["O", "4e", 0.3808, 0.1298, 0.7391], ["O", "4e", 0.4971, 0.1247, 0.5906], ["F", "4e", 0.0115, 0.1285, 0.9304], ["F", "4e", 0.1706, 0.7251, 0.2336], ["F", "4e", 0.1762, 0.0277, 0.2266], ["F", "4e", 0.3884, 0.722, 0.0893], ["F", "4e", 0.4086, 0.0073, 0.0869]], "relaxed_in": "r²SCAN", "starting_structure": "a measured one from the Crystallography Open Database"}, "values": {"infrared_active_lines": 69, "strongest_line_cm-1": 1426, "its_intensity_km_per_mol": 1381, "total_intensity_km_per_mol": 5416, "highest_polar_longitudinal_frequency_cm-1": 1543, "lines": [{"frequency_cm-1": 46, "symmetry": "Bu (⊥ b)", "relative_intensity": 0, "raman_active": false, "kinetic_energy": "Sr 60%, F 26%"}, {"frequency_cm-1": 52, "symmetry": "Au (∥ b)", "relative_intensity": 0, "raman_active": false, "kinetic_energy": "Sr 51%, F 29%"}, {"frequency_cm-1": 57, "symmetry": "Ag", "relative_intensity": null, "raman_active": true, "kinetic_energy": "F 35%, Sr 33%, O 17%"}, {"frequency_cm-1": 65, "symmetry": "Bg", "relative_intensity": null, "raman_active": true, "kinetic_energy": "F 73%, Sr 16%"}, {"frequency_cm-1": 71, "symmetry": "Ag", "relative_intensity": null, "raman_active": true, "kinetic_energy": "F 49%, Sr 37%"}, {"frequency_cm-1": 72, "symmetry": "Bu (⊥ b)", "relative_intensity": 0, "raman_active": false, "kinetic_energy": "F 80%"}, {"frequency_cm-1": 79, "symmetry": "Au (∥ b)", "relative_intensity": 0, "raman_active": false, "kinetic_energy": "F 56%, Sr 38%"}, {"frequency_cm-1": 81, "symmetry": "Bg", "relative_intensity": null, "raman_active": true, "kinetic_energy": "Sr 46%, F 26%"}, {"frequency_cm-1": 96, "symmetry": "Au (∥ b)", "relative_intensity": 2, "raman_active": false, "kinetic_energy": "Sr 50%, F 26%, O 18%"}, {"frequency_cm-1": 96, "symmetry": "Bg", "relative_intensity": null, "raman_active": true, "kinetic_energy": "Sr 59%, F 29%"}, {"frequency_cm-1": 98, "symmetry": "Ag", "relative_intensity": null, "raman_active": true, "kinetic_energy": "Sr 55%, F 34%"}, {"frequency_cm-1": 112, "symmetry": "Ag", "relative_intensity": null, "raman_active": true, "kinetic_energy": "Sr 67%, F 16%"}, {"frequency_cm-1": 117, "symmetry": "Bg", "relative_intensity": null, "raman_active": true, "kinetic_energy": "Sr 77%"}, {"frequency_cm-1": 117, "symmetry": "Bu (⊥ b)", "relative_intensity": 0, "raman_active": false, "kinetic_energy": "Sr 75%"}, {"frequency_cm-1": 119, "symmetry": "Au (∥ b)", "relative_intensity": 1, "raman_active": false, "kinetic_energy": "Sr 45%, F 43%"}, {"frequency_cm-1": 122, "symmetry": "Bg", "relative_intensity": null, "raman_active": true, "kinetic_energy": "Sr 59%, F 29%"}, {"frequency_cm-1": 126, "symmetry": "Bu (⊥ b)", "relative_intensity": 0, "raman_active": false, "kinetic_energy": "F 39%, Sr 35%"}, {"frequency_cm-1": 129, "symmetry": "Au (∥ b)", "relative_intensity": 0, "raman_active": false, "kinetic_energy": "Sr 56%, F 22%"}, {"frequency_cm-1": 130, "symmetry": "Bg", "relative_intensity": null, "raman_active": true, "kinetic_energy": "Sr 70%, F 20%"}, {"frequency_cm-1": 130, "symmetry": "Ag", "relative_intensity": null, "raman_active": true, "kinetic_energy": "Sr 54%, F 29%"}, {"frequency_cm-1": 133, "symmetry": "Ag", "relative_intensity": null, "raman_active": true, "kinetic_energy": "Sr 57%, F 28%"}, {"frequency_cm-1": 134, "symmetry": "Ag", "relative_intensity": null, "raman_active": true, "kinetic_energy": "Sr 39%, F 38%"}, {"frequency_cm-1": 136, "symmetry": "Au (∥ b)", "relative_intensity": 2, "raman_active": false, "kinetic_energy": "Sr 45%, F 26%, O 20%"}, {"frequency_cm-1": 139, "symmetry": "Bu (⊥ b)", "relative_intensity": 0, "raman_active": false, "kinetic_energy": "Sr 82%"}, {"frequency_cm-1": 140, "symmetry": "Ag", "relative_intensity": null, "raman_active": true, "kinetic_energy": "Sr 72%, F 15%"}, {"frequency_cm-1": 141, "symmetry": "Bg", "relative_intensity": null, "raman_active": true, "kinetic_energy": "Sr 64%, F 28%"}, {"frequency_cm-1": 143, "symmetry": "Au (∥ b)", "relative_intensity": 3, "raman_active": false, "kinetic_energy": "Sr 63%, F 17%"}, {"frequency_cm-1": 153, "symmetry": "Bu (⊥ b)", "relative_intensity": 6, "raman_active": false, "kinetic_energy": "F 44%, Sr 26%, O 23%"}, {"frequency_cm-1": 159, "symmetry": "Ag", "relative_intensity": null, "raman_active": true, "kinetic_energy": "Sr 57%, F 24%"}, {"frequency_cm-1": 160, "symmetry": "Bg", "relative_intensity": null, "raman_active": true, "kinetic_energy": "F 39%, O 35%, Sr 16%"}, {"frequency_cm-1": 161, "symmetry": "Au (∥ b)", "relative_intensity": 0, "raman_active": false, "kinetic_energy": "Sr 49%, F 29%"}, {"frequency_cm-1": 161, "symmetry": "Bu (⊥ b)", "relative_intensity": 6, "raman_active": false, "kinetic_energy": "F 45%, O 25%, Sr 22%"}, {"frequency_cm-1": 163, "symmetry": "Bg", "relative_intensity": null, "raman_active": true, "kinetic_energy": "F 41%, O 36%, Sr 17%"}, {"frequency_cm-1": 166, "symmetry": "Bu (⊥ b)", "relative_intensity": 3, "raman_active": false, "kinetic_energy": "F 38%, Sr 31%, O 27%"}, {"frequency_cm-1": 171, "symmetry": "Ag", "relative_intensity": null, "raman_active": true, "kinetic_energy": "F 40%, Sr 37%, O 17%"}, {"frequency_cm-1": 174, "symmetry": "Au (∥ b)", "relative_intensity": 0, "raman_active": false, "kinetic_energy": "Sr 52%, F 35%"}, {"frequency_cm-1": 174, "symmetry": "Bu (⊥ b)", "relative_intensity": 0, "raman_active": false, "kinetic_energy": "Sr 66%, O 16%"}, {"frequency_cm-1": 175, "symmetry": "Bg", "relative_intensity": null, "raman_active": true, "kinetic_energy": "Sr 73%, O 15%"}, {"frequency_cm-1": 178, "symmetry": "Bg", "relative_intensity": null, "raman_active": true, "kinetic_energy": "F 46%, Sr 39%"}, {"frequency_cm-1": 179, "symmetry": "Ag", "relative_intensity": null, "raman_active": true, "kinetic_energy": "F 49%, Sr 33%"}, {"frequency_cm-1": 180, "symmetry": "Au (∥ b)", "relative_intensity": 0, "raman_active": false, "kinetic_energy": "F 73%"}, {"frequency_cm-1": 184, "symmetry": "Ag", "relative_intensity": null, "raman_active": true, "kinetic_energy": "F 63%, O 17%, Sr 16%"}, {"frequency_cm-1": 184, "symmetry": "Au (∥ b)", "relative_intensity": 2, "raman_active": false, "kinetic_energy": "F 63%, Sr 17%"}, {"frequency_cm-1": 192, "symmetry": "Bu (⊥ b)", "relative_intensity": 18, "raman_active": false, "kinetic_energy": "F 51%, Sr 35%"}, {"frequency_cm-1": 193, "symmetry": "Bg", "relative_intensity": null, "raman_active": true, "kinetic_energy": "O 36%, F 31%"}, {"frequency_cm-1": 195, "symmetry": "Ag", "relative_intensity": null, "raman_active": true, "kinetic_energy": "O 49%, F 26%, Sr 18%"}, {"frequency_cm-1": 197, "symmetry": "Au (∥ b)", "relative_intensity": 0, "raman_active": false, "kinetic_energy": "O 46%, Sr 25%, F 21%"}, {"frequency_cm-1": 198, "symmetry": "Bg", "relative_intensity": null, "raman_active": true, "kinetic_energy": "F 53%, O 19%, Sr 17%"}, {"frequency_cm-1": 200, "symmetry": "Bu (⊥ b)", "relative_intensity": 14, "raman_active": false, "kinetic_energy": "O 43%, Sr 25%, F 24%"}, {"frequency_cm-1": 214, "symmetry": "Au (∥ b)", "relative_intensity": 2, "raman_active": false, "kinetic_energy": "O 86%", "motion": "turns CO₃ groups"}, {"frequency_cm-1": 215, "symmetry": "Bu (⊥ b)", "relative_intensity": 0, "raman_active": false, "kinetic_energy": "O 77%", "motion": "turns CO₃ groups"}, {"frequency_cm-1": 221, "symmetry": "Ag", "relative_intensity": null, "raman_active": true, "kinetic_energy": "O 71%, F 18%"}, {"frequency_cm-1": 229, "symmetry": "Bg", "relative_intensity": null, "raman_active": true, "kinetic_energy": "O 82%", "motion": "turns CO₃ groups"}, {"frequency_cm-1": 236, "symmetry": "Au (∥ b)", "relative_intensity": 8, "raman_active": false, "kinetic_energy": "O 47%, F 33%"}, {"frequency_cm-1": 239, "symmetry": "Bu (⊥ b)", "relative_intensity": 0, "raman_active": false, "kinetic_energy": "O 65%, F 20%"}, {"frequency_cm-1": 241, "symmetry": "Bg", "relative_intensity": null, "raman_active": true, "kinetic_energy": "F 54%, O 35%"}, {"frequency_cm-1": 243, "symmetry": "Ag", "relative_intensity": null, "raman_active": true, "kinetic_energy": "F 64%, O 31%"}, {"frequency_cm-1": 246, "symmetry": "Bu (⊥ b)", "relative_intensity": 0, "raman_active": false, "kinetic_energy": "F 58%, O 31%"}, {"frequency_cm-1": 246, "symmetry": "Bg", "relative_intensity": null, "raman_active": true, "kinetic_energy": "O 49%, F 37%"}, {"frequency_cm-1": 248, "symmetry": "Au (∥ b)", "relative_intensity": 0, "raman_active": false, "kinetic_energy": "O 63%, F 24%", "motion": "turns CO₃ groups"}, {"frequency_cm-1": 250, "symmetry": "Ag", "relative_intensity": null, "raman_active": true, "kinetic_energy": "O 59%, F 29%"}, {"frequency_cm-1": 251, "symmetry": "Bg", "relative_intensity": null, "raman_active": true, "kinetic_energy": "O 53%, F 37%"}, {"frequency_cm-1": 252, "symmetry": "Bu (⊥ b)", "relative_intensity": 0, "raman_active": false, "kinetic_energy": "O 49%, F 40%"}, {"frequency_cm-1": 252, "symmetry": "Au (∥ b)", "relative_intensity": 0, "raman_active": false, "kinetic_energy": "F 56%, O 39%"}, {"frequency_cm-1": 253, "symmetry": "Ag", "relative_intensity": null, "raman_active": true, "kinetic_energy": "O 75%, F 19%", "motion": "turns CO₃ groups"}, {"frequency_cm-1": 265, "symmetry": "Bu (⊥ b)", "relative_intensity": 0, "raman_active": false, "kinetic_energy": "F 89%"}, {"frequency_cm-1": 269, "symmetry": "Au (∥ b)", "relative_intensity": 0, "raman_active": false, "kinetic_energy": "F 82%"}, {"frequency_cm-1": 275, "symmetry": "Ag", "relative_intensity": null, "raman_active": true, "kinetic_energy": "F 85%"}, {"frequency_cm-1": 277, "symmetry": "Bg", "relative_intensity": null, "raman_active": true, "kinetic_energy": "F 74%, O 26%"}, {"frequency_cm-1": 298, "symmetry": "Bu (⊥ b)", "relative_intensity": 1, "raman_active": false, "kinetic_energy": "F 58%, O 28%"}, {"frequency_cm-1": 300, "symmetry": "Bg", "relative_intensity": null, "raman_active": true, "kinetic_energy": "F 65%, O 23%"}, {"frequency_cm-1": 303, "symmetry": "Ag", "relative_intensity": null, "raman_active": true, "kinetic_energy": "F 67%, O 21%"}, {"frequency_cm-1": 310, "symmetry": "Au (∥ b)", "relative_intensity": 0, "raman_active": false, "kinetic_energy": "F 52%, O 24%"}, {"frequency_cm-1": 317, "symmetry": "Bu (⊥ b)", "relative_intensity": 0, "raman_active": false, "kinetic_energy": "F 93%"}, {"frequency_cm-1": 318, "symmetry": "Au (∥ b)", "relative_intensity": 0, "raman_active": false, "kinetic_energy": "F 96%"}, {"frequency_cm-1": 319, "symmetry": "Ag", "relative_intensity": null, "raman_active": true, "kinetic_energy": "F 84%"}, {"frequency_cm-1": 323, "symmetry": "Au (∥ b)", "relative_intensity": 0, "raman_active": false, "kinetic_energy": "F 73%, O 20%"}, {"frequency_cm-1": 324, "symmetry": "Bg", "relative_intensity": null, "raman_active": true, "kinetic_energy": "F 88%"}, {"frequency_cm-1": 328, "symmetry": "Au (∥ b)", "relative_intensity": 0, "raman_active": false, "kinetic_energy": "F 66%, O 28%"}, {"frequency_cm-1": 331, "symmetry": "Ag", "relative_intensity": null, "raman_active": true, "kinetic_energy": "F 74%, O 22%"}, {"frequency_cm-1": 331, "symmetry": "Ag", "relative_intensity": null, "raman_active": true, "kinetic_energy": "F 71%, O 21%"}, {"frequency_cm-1": 334, "symmetry": "Bg", "relative_intensity": null, "raman_active": true, "kinetic_energy": "F 79%, O 16%"}, {"frequency_cm-1": 336, "symmetry": "Bu (⊥ b)", "relative_intensity": 2, "raman_active": false, "kinetic_energy": "F 71%, O 22%"}, {"frequency_cm-1": 340, "symmetry": "Bu (⊥ b)", "relative_intensity": 0, "raman_active": false, "kinetic_energy": "F 69%, O 26%"}, {"frequency_cm-1": 345, "symmetry": "Bg", "relative_intensity": null, "raman_active": true, "kinetic_energy": "F 70%, O 23%"}, {"frequency_cm-1": 380, "symmetry": "Ag", "relative_intensity": null, "raman_active": true, "kinetic_energy": "F 95%"}, {"frequency_cm-1": 382, "symmetry": "Bg", "relative_intensity": null, "raman_active": true, "kinetic_energy": "F 92%"}, {"frequency_cm-1": 389, "symmetry": "Bu (⊥ b)", "relative_intensity": 2, "raman_active": false, "kinetic_energy": "F 95%"}, {"frequency_cm-1": 391, "symmetry": "Bg", "relative_intensity": null, "raman_active": true, "kinetic_energy": "F 76%, Al 20%"}, {"frequency_cm-1": 391, "symmetry": "Au (∥ b)", "relative_intensity": 0, "raman_active": false, "kinetic_energy": "F 95%"}, {"frequency_cm-1": 396, "symmetry": "Ag", "relative_intensity": null, "raman_active": true, "kinetic_energy": "F 73%, Al 20%"}, {"frequency_cm-1": 397, "symmetry": "Bu (⊥ b)", "relative_intensity": 2, "raman_active": false, "kinetic_energy": "F 76%, Al 21%"}, {"frequency_cm-1": 401, "symmetry": "Au (∥ b)", "relative_intensity": 2, "raman_active": false, "kinetic_energy": "F 79%, Al 16%"}, {"frequency_cm-1": 407, "symmetry": "Au (∥ b)", "relative_intensity": 0, "raman_active": false, "kinetic_energy": "F 90%"}, {"frequency_cm-1": 413, "symmetry": "Ag", "relative_intensity": null, "raman_active": true, "kinetic_energy": "F 85%"}, {"frequency_cm-1": 415, "symmetry": "Bu (⊥ b)", "relative_intensity": 0, "raman_active": false, "kinetic_energy": "F 87%"}, {"frequency_cm-1": 422, "symmetry": "Bg", "relative_intensity": null, "raman_active": true, "kinetic_energy": "F 84%"}, {"frequency_cm-1": 427, "symmetry": "Bu (⊥ b)", "relative_intensity": 0, "raman_active": false, "kinetic_energy": "F 89%"}, {"frequency_cm-1": 428, "symmetry": "Au (∥ b)", "relative_intensity": 2, "raman_active": false, "kinetic_energy": "F 81%"}, {"frequency_cm-1": 431, "symmetry": "Ag", "relative_intensity": null, "raman_active": true, "kinetic_energy": "F 88%"}, {"frequency_cm-1": 432, "symmetry": "Bg", "relative_intensity": null, "raman_active": true, "kinetic_energy": "F 95%", "motion": "stretches Al–F"}, {"frequency_cm-1": 479, "symmetry": "Bu (⊥ b)", "relative_intensity": 40, "raman_active": false, "kinetic_energy": "Al 68%, O 17%"}, {"frequency_cm-1": 496, "symmetry": "Au (∥ b)", "relative_intensity": 0, "raman_active": false, "kinetic_energy": "Al 60%, F 23%"}, {"frequency_cm-1": 497, "symmetry": "Ag", "relative_intensity": null, "raman_active": true, "kinetic_energy": "Al 62%, F 21%"}, {"frequency_cm-1": 516, "symmetry": "Bg", "relative_intensity": null, "raman_active": true, "kinetic_energy": "Al 54%, F 31%"}, {"frequency_cm-1": 542, "symmetry": "Bu (⊥ b)", "relative_intensity": 3, "raman_active": false, "kinetic_energy": "F 94%", "motion": "stretches Al–F"}, {"frequency_cm-1": 547, "symmetry": "Ag", "relative_intensity": null, "raman_active": true, "kinetic_energy": "F 93%", "motion": "stretches Al–F"}, {"frequency_cm-1": 548, "symmetry": "Au (∥ b)", "relative_intensity": 0, "raman_active": false, "kinetic_energy": "F 91%", "motion": "stretches Al–F"}, {"frequency_cm-1": 550, "symmetry": "Bg", "relative_intensity": null, "raman_active": true, "kinetic_energy": "F 86%", "motion": "stretches Al–F"}, {"frequency_cm-1": 596, "symmetry": "Au (∥ b)", "relative_intensity": 31, "raman_active": false, "kinetic_energy": "Al 58%, F 42%", "motion": "stretches Al–F"}, {"frequency_cm-1": 597, "symmetry": "Bu (⊥ b)", "relative_intensity": 33, "raman_active": false, "kinetic_energy": "Al 57%, F 42%", "motion": "stretches Al–F"}, {"frequency_cm-1": 601, "symmetry": "Ag", "relative_intensity": null, "raman_active": true, "kinetic_energy": "Al 56%, F 43%", "motion": "stretches Al–F"}, {"frequency_cm-1": 616, "symmetry": "Au (∥ b)", "relative_intensity": 2, "raman_active": false, "kinetic_energy": "Al 54%, F 44%", "motion": "stretches Al–F"}, {"frequency_cm-1": 617, "symmetry": "Ag", "relative_intensity": null, "raman_active": true, "kinetic_energy": "Al 55%, F 44%", "motion": "stretches Al–F"}, {"frequency_cm-1": 634, "symmetry": "Bg", "relative_intensity": null, "raman_active": true, "kinetic_energy": "Al 57%, F 40%", "motion": "stretches Al–F"}, {"frequency_cm-1": 639, "symmetry": "Bu (⊥ b)", "relative_intensity": 0, "raman_active": false, "kinetic_energy": "Al 56%, F 43%", "motion": "stretches Al–F"}, {"frequency_cm-1": 645, "symmetry": "Bg", "relative_intensity": null, "raman_active": true, "kinetic_energy": "Al 56%, F 41%", "motion": "stretches Al–F"}, {"frequency_cm-1": 705, "symmetry": "Ag", "relative_intensity": null, "raman_active": true, "kinetic_energy": "O 92%", "motion": "bends CO₃ groups"}, {"frequency_cm-1": 705, "symmetry": "Bg", "relative_intensity": null, "raman_active": true, "kinetic_energy": "O 91%", "motion": "bends CO₃ groups"}, {"frequency_cm-1": 707, "symmetry": "Bu (⊥ b)", "relative_intensity": 0, "raman_active": false, "kinetic_energy": "O 92%", "motion": "bends CO₃ groups"}, {"frequency_cm-1": 708, "symmetry": "Au (∥ b)", "relative_intensity": 0, "raman_active": false, "kinetic_energy": "O 92%", "motion": "bends CO₃ groups"}, {"frequency_cm-1": 752, "symmetry": "Ag", "relative_intensity": null, "raman_active": true, "kinetic_energy": "O 88%", "motion": "bends CO₃ groups"}, {"frequency_cm-1": 753, "symmetry": "Bu (⊥ b)", "relative_intensity": 3, "raman_active": false, "kinetic_energy": "O 88%", "motion": "bends CO₃ groups"}, {"frequency_cm-1": 754, "symmetry": "Bg", "relative_intensity": null, "raman_active": true, "kinetic_energy": "O 86%", "motion": "bends CO₃ groups"}, {"frequency_cm-1": 754, "symmetry": "Au (∥ b)", "relative_intensity": 0, "raman_active": false, "kinetic_energy": "O 88%", "motion": "bends CO₃ groups"}, {"frequency_cm-1": 856, "symmetry": "Ag", "relative_intensity": null, "raman_active": true, "kinetic_energy": "C 78%, O 22%", "motion": "bends CO₃ groups"}, {"frequency_cm-1": 857, "symmetry": "Au (∥ b)", "relative_intensity": 4, "raman_active": false, "kinetic_energy": "C 78%, O 22%", "motion": "bends CO₃ groups"}, {"frequency_cm-1": 859, "symmetry": "Bg", "relative_intensity": null, "raman_active": true, "kinetic_energy": "C 77%, O 22%", "motion": "bends CO₃ groups"}, {"frequency_cm-1": 859, "symmetry": "Bu (⊥ b)", "relative_intensity": 0, "raman_active": false, "kinetic_energy": "C 77%, O 22%", "motion": "bends CO₃ groups"}, {"frequency_cm-1": 1105, "symmetry": "Bu (⊥ b)", "relative_intensity": 0, "raman_active": false, "kinetic_energy": "O 99%", "motion": "stretches C–O symmetrically"}, {"frequency_cm-1": 1105, "symmetry": "Au (∥ b)", "relative_intensity": 0, "raman_active": false, "kinetic_energy": "O 99%", "motion": "stretches C–O symmetrically"}, {"frequency_cm-1": 1105, "symmetry": "Bg", "relative_intensity": null, "raman_active": true, "kinetic_energy": "O 99%", "motion": "stretches C–O symmetrically"}, {"frequency_cm-1": 1105, "symmetry": "Ag", "relative_intensity": null, "raman_active": true, "kinetic_energy": "O 99%", "motion": "stretches C–O symmetrically"}, {"frequency_cm-1": 1425, "symmetry": "Au (∥ b)", "relative_intensity": 0, "raman_active": false, "kinetic_energy": "C 74%, O 26%", "motion": "stretches C–O antisymmetrically"}, {"frequency_cm-1": 1426, "symmetry": "Bu (⊥ b)", "relative_intensity": 100, "raman_active": false, "kinetic_energy": "C 74%, O 26%", "motion": "stretches C–O antisymmetrically"}, {"frequency_cm-1": 1445, "symmetry": "Ag", "relative_intensity": null, "raman_active": true, "kinetic_energy": "C 74%, O 26%", "motion": "stretches C–O antisymmetrically"}, {"frequency_cm-1": 1445, "symmetry": "Bg", "relative_intensity": null, "raman_active": true, "kinetic_energy": "C 74%, O 26%", "motion": "stretches C–O antisymmetrically"}, {"frequency_cm-1": 1482, "symmetry": "Bu (⊥ b)", "relative_intensity": 90, "raman_active": false, "kinetic_energy": "C 72%, O 27%", "motion": "stretches C–O antisymmetrically"}, {"frequency_cm-1": 1498, "symmetry": "Ag", "relative_intensity": null, "raman_active": true, "kinetic_energy": "C 72%, O 27%", "motion": "stretches C–O antisymmetrically"}, {"frequency_cm-1": 1500, "symmetry": "Au (∥ b)", "relative_intensity": 0, "raman_active": false, "kinetic_energy": "C 72%, O 27%", "motion": "stretches C–O antisymmetrically"}, {"frequency_cm-1": 1541, "symmetry": "Bg", "relative_intensity": null, "raman_active": true, "kinetic_energy": "C 71%, O 29%", "motion": "stretches C–O antisymmetrically"}]}, "ground_state": {"method": "r²SCAN", "program": "dft", "energy_above_hull_meV_per_atom": 0, "magnetic_order": "none"}, "notes_on_the_results": {"notes": ["The second strongest line, at 1482 cm⁻¹, is 90% as strong as the strongest, so a small error could make them change places.", "The Born charges, as means over directions and each element's atoms, are 2.49 for Sr, 2.92 for Al, 2.17 for C, −1.48 for O and −1.12 for F. A line's dipole needn't follow from the mean Born charges, since their principal values run from 0.33 to 3.20 for C, from −2.56 to −0.63 for O and from −1.45 to −0.75 for F."]}, "run_times": {"this_property": ["r²SCAN DFPT Γ-point phonons, permittivity and Born charges with their ground state (48 atoms, 20 k-points, further k-points of its own for the field's response): 2.9 min on 16 vCPUs (AMD EPYC)."]}}